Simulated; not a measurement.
{"formula": "Na2SrNpF8", "space_group": "I-4m2", "property": "orbital make-up of the electronic states", "method": {"name": "r²SCAN+U (U = 1 eV on Np), with Löwdin's projections of the states", "program": "dft", "known_error": "We haven't tested it with a U on an f shell, and without a U another choice of orbitals often changes a share by 10 to 60% of itself, and typically moves a centre by 0.1 eV, or by 0.3 for an early metal's d and 0.7 for a metal's p."}, "notes": ["The DFT code projects the states on free atoms' orbitals, made orthogonal by Löwdin's method, and our own script averages over energy, so counts and shares are approximate.", "A shell's centre is the mean energy of the middle 80% of its filled states, over all its element's atoms, and its marks are the means around their 10% and 90% points. Its count includes its share of the bonds, so a formally empty shell has one too.", "What a shell has below the lowest energy that is counted, as in the 2s bands of N, O and F, is left out, so its count can be short.", "Energies are from the valence-band top, and states are counted down to −12 eV. A shell may have gaps between its marks, so its centre is a mean and needn't be a level. Weight in a distant band can pull a mark far out, and the centre too.", "The U lowers the filled states of the shell that it acts on and raises the empty ones, so these figures depend on its size.", "In reality the 5f states of Np are much changed by spin–orbit coupling and by correlation, which are left out, so their figures are only a rough guide.", "The shares of the highest filled and the lowest empty state are means over any states that are degenerate with them. Those within 0.3 eV can differ, since a flatter band nearby can outweigh that state.", "The rest of the states lies in shells that aren't named, such as most elements' outer s, or in no orbital, as between the atoms. Most metals' empty p shells aren't projected on, so their neighbours' counts and shares take in part of that weight.", "The empty d shell of Sr is projected on for the shares, and not for the counts.", "The d shells of Sr and Np are wide enough to take in part of the neighbours' states, so their weight in the filled states can be too high.", "The remaining notes are on the crystal's structure and ground state.", "The ground state's moments on neptunium are the spins alone, without the orbital moments that spin–orbit coupling brings. The real moments on neptunium, and their order, may be quite different, or they may vanish.", "With spin–orbit coupling a gap in r²SCAN+U is usually too narrow, so it needn't be nearer the real one than the gap without.", "r²SCAN+U can choose the wrong magnetic order, or give one to a crystal that really has none."], "caution": "The crystal's structure or ground state is in some doubt; see the notes after the results.", "values": {"filled_shells": {"Np 6d": {"electrons_per_atom": 1.1, "centre_eV": -4.26, "lower_mark_eV": -4.5, "upper_mark_eV": -3.8}, "Np 5f": {"electrons_per_atom": 3.6, "centre_eV": -0.63, "lower_mark_eV": -3.6, "upper_mark_eV": 0.0}, "F 2p": {"electrons_per_atom": 5.6, "centre_eV": -3.2, "lower_mark_eV": -4.3, "upper_mark_eV": -2.3}}, "shares_within_0.3_eV_of_the_valence_band_top_percent": {"Np 5f": 89, "F 2p": 10, "the rest": 1}, "shares_within_0.3_eV_of_the_conduction_band_bottom_percent": {"Np 5f": 94, "F 2p": 5, "the rest": 1}, "shares_of_the_highest_filled_state_percent": {"Np 5f": 87, "F 2p": 12, "the rest": 1}, "shares_of_the_lowest_empty_state_percent": {"Np 5f": 94, "F 2p": 4, "the rest": 1}, "other_spins_edge_below_the_valence_band_top_eV": 1.95, "other_spins_edge_above_the_conduction_band_bottom_eV": 1.0, "top_and_bottom_have_opposite_spins": false}, "structure": {"cell": {"a": 5.547, "c": 11.181}, "sites": [["Na", "2a", 0, 0, 0], ["Na", "2c", 0, 0.5, 0.25], ["Sr", "2b", 0, 0, 0.5], ["Np", "2d", 0, 0.5, 0.75], ["F", "16j", 0.2355, 0.2618, 0.868]], "relaxed_in": "r²SCAN+U (U = 1 eV on Np)", "starting_structure": "a calculated one from the Alexandria database"}, "ground_state": {"method": "r²SCAN+U", "program": "dft", "energy_above_hull_meV_per_atom": 0, "magnetic_order": "ferromagnetic", "kind_of_order_is_decided_in_this_method": false}, "notes_on_the_results": {"notes": ["The remaining notes are on the crystal's structure and ground state.", "The magnetic order is undecided, since the lowest states are too close to rank with confidence.", "The electrons with a U may settle in several states, and this is the lowest that a search found in this cell."]}, "run_times": {"this_property": ["r²SCAN+U single point with density of states, 2 runs (12 atoms, 5×5×5 k-mesh, 11×11×11 k-mesh for the density of states, spin-polarised): 38 to 71 s each on 16 vCPUs (Intel Xeon).", "Of these, the runs added for the analysis of the shells (methods run: r²SCAN+U) used 19 vCPU-minutes.", "Of these, the runs added for the analysis of the band edges (methods run: r²SCAN+U) used 10 vCPU-minutes.", "A calculation may also rest on runs that weren't added for it."]}}